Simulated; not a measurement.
{"formula": "ZnMn4N3", "space_group": "P6_3/mmc", "property": "plasma frequency and Fermi velocity", "method": {"name": "r²SCAN", "program": "The DFT code and BoltzTraP2 26.3.1", "known_error": "In our tests on 28 metals, its plasma frequencies missed the measured ones by 13% in the median and were mostly too high, most of all in the magnets Fe and FeSn, at 1.7 and 2.6 times the measured."}, "notes": ["BoltzTraP2 interpolated the bands from 2016 irreducible k-points. The sums over the Fermi surface are at 300 K, without spin–orbit coupling, averaged over magnetic domains. The plasma frequency is Drude's, unscreened. All electrons are taken to have one mean free path λ, which isn't calculated. Correlations that make electrons heavier are left out.", "These are the figures of the magnetic order that is given, and can change much with that order.", "The remaining notes are on the crystal's structure and ground state.", "r²SCAN can give a metal moments that are too large, or that the real one lacks, and can choose the wrong order.", "r²SCAN's large moments on Mn made several metals' volumes over 5% too large in our tests."], "caution": "The crystal's structure or ground state is in some doubt; see the notes after the results.", "values": {"plasma_frequency_eV": 2.46, "rms_fermi_velocity_1e5_m_per_s": 2.94, "resistivity_times_mean_free_path_1e-16_ohm_m2": 26.2, "lowest_plasma_frequency_eV": 1.83, "highest_plasma_frequency_eV": 2.72, "resistivity_times_mean_free_path_along_best_axis_1e-16_ohm_m2": 22.2, "resistivity_times_mean_free_path_along_worst_axis_1e-16_ohm_m2": 41.1}, "structure": {"cell": {"a": 2.929, "c": 22.832}, "sites": [["Zn", "2c", "1/3", "2/3", 0.25], ["Mn", "4e", 0, 0, 0.1566], ["Mn", "4f", "1/3", "2/3", 0.0531], ["N", "2a", 0, 0, 0], ["N", "4f", "1/3", "2/3", 0.6069]], "relaxed_in": "r²SCAN", "starting_structure": "a calculated one from the Open Quantum Materials Database"}, "ground_state": {"method": "r²SCAN", "program": "dft", "energy_above_hull_meV_per_atom": 32, "magnetic_order": "antiferromagnetic"}, "notes_on_the_results": {"notes": ["The plasma frequency is 2.72 eV in the ab plane and 1.83 along c, with a root mean square of 2.46. On their own k-mesh, these sums have 0.28 states per eV and atom at the Fermi level.", "The resistivity times λ is 22.2 × 10⁻¹⁶ Ω m² in the ab plane and 41.1 along c, with a harmonic mean of 26.2.", "The remaining notes are on the crystal's structure and ground state.", "In its magnetic order, a distortion strains the crystal by up to 0.8% and shifts atoms by up to 0.07 Å, which is averaged out in the structure that is given."]}, "run_times": {"this_property": ["r²SCAN single point with band energies, 16 runs (32 atoms, 280 k-points, spin-polarised): from 50 s (bands at 63 k-points) to 4.1 min (bands at 320 k-points) on 16 vCPUs, summing to 36 min.", "BoltzTraP2, band interpolation and Boltzmann transport, 5 runs (32 atoms): from 4 s (18 bands, 63 irreducible k-points) to 26 s (20 bands, 2,016 irreducible k-points) on 4 vCPUs (AMD EPYC), summing to 49 s.", "Together these used 9.6 vCPU-hours."]}}